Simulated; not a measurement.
{"formula": "FeNi9Sn2", "space_group": "P4/mmm", "property": "Bader charges", "method": {"name": "r²SCAN, with Bader's analysis of the density", "program": "our DFT code", "known_error": "In our tests on over 100 crystals, our DFT code's and VASP's mean charges of an element differed by 0.01 e in the median, and by about 0.3 e at most, in perchlorates, where our DFT code's match a calculation with all the electrons."}, "notes": ["Sites are numbered by element in the order of the structure's list, and are given only where an element's atoms differ by 0.05 e or more.", "A Bader charge is not an oxidation state: in a salt it's usually smaller, and in an alloy it also counts how the atoms share the space.", "Our own script averages the atoms' charges, and gives any maximum of the density on a bond between two like atoms of a non-metal or metalloid to those atoms.", "Electrons between the atoms, as in an electride, count as an atom's unless the density has a maximum there.", "The values leave out spin–orbit coupling.", "The remaining notes are on the crystal's structure and ground state.", "r²SCAN puts the magnetic metals Cr, Fe and Co too low in energy beside many of their compounds, so one that has been made can seem unstable, most of all where that element is among its competing phases.", "r²SCAN can give a metal moments that are too large, or that the real one lacks, and can choose the wrong order."], "caution": "The crystal's structure or ground state is in some doubt; see the notes after the results.", "values": {"mean_charges_e": {"Fe": 0.53, "Ni": -0.18, "Sn": 0.56}, "charges_of_unlike_sites_e": {"Ni1": -0.12, "Ni2": -0.19, "Ni3": -0.22, "Ni4": -0.18}, "mean_basin_volumes_Å3": {"Fe": 10.2, "Ni": 11.6, "Sn": 14.8}}, "structure": {"cell": {"a": 3.65, "c": 10.812}, "sites": [["Fe", "1a", 0, 0, 0], ["Ni", "1c", 0.5, 0.5, 0], ["Ni", "2e", 0, 0.5, 0.5], ["Ni", "2h", 0.5, 0.5, 0.3285], ["Ni", "4i", 0, 0.5, 0.1524], ["Sn", "2g", 0, 0, 0.3274]], "relaxed_in": "r²SCAN", "starting_structure": "a calculated one from the Alexandria database"}, "ground_state": {"method": "r²SCAN", "program": "our DFT code", "energy_above_hull_meV_per_atom": 19, "magnetic_order": "ferromagnetic", "kind_of_order_is_decided_in_this_method": false}, "notes_on_the_results": {"notes": ["The remaining notes are on the crystal's structure and ground state.", "The magnetic order is undecided, since the lowest states are too close to rank with confidence."]}, "run_times": {"this_property": ["Our DFT code, r²SCAN single point with Bader charges (12 atoms, 784 k-points, spin-polarised): 49 s on 16 vCPUs (AMD EPYC)."]}}